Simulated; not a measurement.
{"formula": "NbCuGeSi", "space_group": "P4/nmm", "property": "electric field gradients and quadrupole couplings", "method": {"name": "r²SCAN", "program": "dft", "known_error": "In our tests on 74 crystals, 83 quadrupole couplings of various elements lay typically 10% from the measured ones, and within 25% four times in five, though small ones can be far off."}, "notes": ["The gradients are for atoms at rest. Vzz is the tensor's principal value of largest size. A coupling is the size of eQVzz/h, for the isotope's tabulated quadrupole moment Q (Stone, IAEA, INDC(NDS)-0833, 2021)."], "caution": "Some of these results are doubtful; see the notes after them.", "values": {"sites": {"Nb": {"Vzz_1e21_V_per_m2": -3.24, "asymmetry": 0.0, "isotope": "93Nb", "quadrupole_coupling_size_MHz": 25.1, "highest_NQR_line_MHz": 4.18}, "Cu": {"Vzz_1e21_V_per_m2": 2.47, "asymmetry": 0.0, "Vzz_axis": "along c", "isotope": "63Cu", "quadrupole_coupling_size_MHz": 13.1, "highest_NQR_line_MHz": 6.57}, "Ge": {"Vzz_1e21_V_per_m2": 10.8, "asymmetry": 0.0, "isotope": "73Ge", "quadrupole_coupling_size_MHz": 51.4, "highest_NQR_line_MHz": 8.56}, "Si": {"Vzz_1e21_V_per_m2": -3.74, "asymmetry": 0.0}}}, "structure": {"origin_choice": 2, "cell": {"a": 3.617, "c": 8.903}, "sites": [["Nb", "2c", 0.25, 0.25, 0.2787], ["Cu", "2a", 0.75, 0.25, 0], ["Ge", "2c", 0.25, 0.25, 0.8123], ["Si", "2b", 0.75, 0.25, 0.5]], "relaxed_in": "r²SCAN", "starting_structure": "a calculated one from the Open Quantum Materials Database"}, "ground_state": {"method": "r²SCAN", "program": "dft", "energy_above_hull_meV_per_atom": 24, "magnetic_order": "none"}, "notes_on_the_results": {"notes": ["By Löwdin's projections, Cu's d orbitals hold 9.71 electrons, and dxy + dx²−y² − (dxz + dyz)/2 − dz² is +0.03, with z along the axis of Vzz. These counts move charge from anions to cations, so they compare only between sites with like neighbours, and to about 0.03 electron. A positive imbalance makes Vzz more positive, but uneven p orbitals, which aren't counted, often outweigh it.", "At Nb, Ge and Si, a coarser mesh of k-points may change the gradient by up to a quarter, or by 0.04 × 10²¹ V/m² where it is small."]}, "run_times": {"this_property": ["r²SCAN single point with electric field gradients (8 atoms, 3,380 k-points): 11 s on 16 vCPUs (AMD EPYC).", "r²SCAN single point with electric field gradients (8 atoms, 1,620 k-points): 25 s on 4 vCPUs (AMD EPYC).", "r²SCAN single point (8 atoms, 768 k-points): 20 s on 4 vCPUs (AMD EPYC).", "Together these used 5.9 vCPU-minutes."]}}